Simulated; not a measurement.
{"formula": "La2YSbO7", "space_group": "Imma", "property": "relaxed structure and formation energy", "method": {"name": "r²SCAN", "program": "dft", "known_error": "On oxides and halides in our tests, it missed measured formation enthalpies by 0.07 eV per atom and volumes by 1% on average. Its competing phases and elements may have used one too. Put on one zero, their energies agreed within 0.13 meV per atom in nine of ten, but about one magnetic run in fifty ended in another state."}, "notes": ["A learned potential took the relaxation's first steps, and DFT finished it. No distortion of lower symmetry was looked for, except any that an order of spins or orbitals brings, so the crystal may be unstable against one.", "The values with spin–orbit coupling rest on a further run, with no atom moved. All the others leave it out.", "The hull is built from a list of measured and predicted phases of these elements, in the same method. Most of those were relaxed by a learned potential and then loosely by DFT, which in a few left the potential's cell as it was.", "In our tests the cohesive energies of 22 transition metals missed by 0.4 eV per atom on average, and a compound carries its elements' errors in proportion.", "A label such as La1 counts that element's sites, in the structure's order.", "Our list of phases has no other structure of this formula, so none was compared.", "The gap in r²SCAN is typically 20 to 30% too narrow, by our tests."], "structure": {"cell": {"a": 7.644, "b": 7.741, "c": 10.881}, "sites": [["La", "4a", 0, 0, 0], ["La", "4c", 0.25, 0.25, 0.25], ["Y", "4d", 0.25, 0.25, 0.75], ["Sb", "4b", 0, 0, 0.5], ["O", "4e", 0, 0.25, 0.1296], ["O", "4e", 0, 0.25, 0.4436], ["O", "4e", 0, 0.25, 0.857], ["O", "16j", 0.1899, 0.0252, 0.6231]], "relaxed_in": "r²SCAN", "before_relaxation": {"source": "a guess, made by putting other elements into another crystal's structure, and relaxing or resizing it with learned potentials", "space_group": "Imma", "cell": {"a": 7.638, "b": 7.74, "c": 10.875}, "sites": [["La", "4a", 0, 0, 0], ["La", "4c", 0.25, 0.25, 0.25], ["Y", "4d", 0.25, 0.25, 0.75], ["Sb", "4b", 0, 0, 0.5], ["O", "4e", 0, 0.25, 0.1297], ["O", "4e", 0, 0.25, 0.4431], ["O", "4e", 0, 0.25, 0.8569], ["O", "16j", 0.1905, 0.0249, 0.623]]}}, "values": {"formation_energy_eV_per_atom": -3.196, "energy_above_hull_meV_per_atom": 0, "cohesive_energy_eV_per_atom": 6.32, "band_gap_eV": 3.54, "gap_is_direct": false, "least_direct_gap_eV": 3.74, "density_g_per_cm3": 6.19, "volume_Å3_per_atom": 14.63, "magnetic_order": "none", "formation_energy_with_spin_orbit_eV_per_atom": -3.193, "band_gap_with_spin_orbit_eV": 3.55, "least_direct_gap_with_spin_orbit_eV": 3.74, "dimensions_of_bonding": 3, "is_polar": false, "nearest_neighbours_Å": {"Sb–O": 1.98, "Y–O": 2.24, "La–O": 2.32}, "neighbours": {"La1 and La2": "8 O at 2.32 to 2.84 Å", "Y": "6 O (2 at 2.24 and 4 at 2.27 Å) [YO₆ octahedron, angles 80 to 100°]", "Sb": "6 O (4 at 1.98 and 2 at 2.03 Å) [SbO₆ octahedron, angles 84 to 96°]", "O1": "4 La (2 at 2.32 and 2 at 2.39 Å)", "O2": "2 Sb at 2.03 Å (145° apart) and 2 La at 2.84 Å", "O3": "2 Y at 2.24 Å (117° apart) and 2 La at 2.48 Å", "O4": "1 Sb at 1.98 Å, 1 Y at 2.27 Å and 2 La at 2.58 and 2.73 Å"}, "shortest_distances_of_other_pairs_Å": {"La–La": 3.82, "La–Sb": 3.82, "Y–Y": 3.82, "La–Y": 3.85, "Y–Sb": 3.85, "Sb–Sb": 3.87}, "lowest_mixture_of_other_formulas": [{"formula": "La3SbO7", "space_group": "Cmcm", "share_of_atoms": 0.667, "formation_energy_eV_per_atom": -3.158, "structure_is_from": "the Materials Project"}, {"formula": "Y3SbO7", "space_group": "Cmcm", "share_of_atoms": 0.333, "formation_energy_eV_per_atom": -3.247, "structure_is_from": "the Materials Project"}], "energy_above_that_mixture_meV_per_atom": -9}, "notes_on_the_results": {"notes": ["Through its 8 O, La1 shares edges with 6 La, 4 Y and 2 Sb. Through its 8 O, La2 shares edges with 6 La, 2 Y and 4 Sb. Through its 6 O, Y shares edges with 6 La, and corners with 2 Y (Y–O–Y 117°) and 4 Sb. Through its 6 O, Sb shares edges with 6 La, and corners with 4 Y and 2 Sb (Sb–O–Sb 145°).", "The formation energy is relative to double hcp La, hcp Y (ferromagnetic in r²SCAN, unlike the real metal; the moments lower that metal by about 40 meV per Y atom), rhombohedral Sb and O₂ molecules.", "The relaxed crystal is itself among the listed phases, one built by analogy with a form of Gd₂InSbO₇.", "No moments survive from a start with parallel spins.", "The band gap is indirect, from the zone-boundary point k = (0, 0, 1) to Γ. The least direct gap lies at Γ. Here k is in the reciprocal axes of the conventional cell."]}, "run_times": {"relaxation_and_ground_state": ["The learned potential PET-MAD, first guess at the structure, which DFT may not use (22 atoms): 14 s on 4 vCPUs (AMD EPYC).", "r²SCAN single point, 3 runs (22 atoms): from 7 s (3×3×3 k-mesh) to 22 s (5×5×5 k-mesh) on 4 vCPUs (AMD EPYC), summing to 46 s.", "r²SCAN relaxation (22 atoms, 3×3×3 k-mesh, 5 steps): 19 s on 4 vCPUs (AMD EPYC).", "r²SCAN single point with band energies (22 atoms, 3×3×3 k-mesh, bands at 55 k-points): 9 s on 16 vCPUs (AMD EPYC).", "r²SCAN single point with band energies (22 atoms, 3×3×3 k-mesh, bands at 8 k-points): 10 s on 4 vCPUs (AMD EPYC).", "r²SCAN+SOC single point with band energies (22 atoms, 3×3×3 k-mesh, bands at 11 k-points): 24 s on 16 vCPUs (AMD EPYC).", "Together these used 15 vCPU-minutes."]}}